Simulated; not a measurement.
{"fragment": "Ta(CO)3", "formula": "TaC3O3", "face": "TaSi₂(10-12)", "about": "Part of a network of reactions for the thermal atomic layer deposition of TaSi2 on itself. The slab was cut from the crystal at rev-vdW-DF2's lattice (a = 4.800, c = 6.586 Å), and is 7.6 Å thick, with its lowest 52% of atoms held and Si outermost. In rev-vdW-DF2 it had the lowest surface energy of 24 endings of 6 low-index faces that aren't polar, each in its smallest cell, at chemical potentials midway between those of the film's equilibria with its two neighbouring solids. In rev-vdW-DF2's tests of this slab with Cl, CO and an adatom, a finer k-mesh than the energies' moved an energy of adsorption by up to 0.009 eV (0.6%), a wider cell (where the site was the same) by 0.01 eV (0.7%), and more held layers by 0.06 eV (3.8%), where the percentages are of those energies' mean size.", "method": "Plane-wave PAW DFT. rev-vdW-DF2 made the structures and vibrations, from starts that learned potentials proposed, and r²SCAN+rVV10, optB88-vdW and RPBE are single points on those structures. optB88-vdW is close kin to rev-vdW-DF2, so their agreement shows little, and RPBE has no dispersion, so it binds large fragments too weakly. A star marks what is adsorbed. Each fragment is alone in its cell on a clean face, where a film that grows is crowded and rough. Energies are electronic, with no zero-point energy unless they say so. The slab is Ta27Si60, with its lowest 45 atoms held, in a cell of 1.53 nm² by 25 Å, with a dipole correction. Its k-mesh is 2×2 shifted for structures and 3×3 shifted for energies, which are extrapolated from a Gaussian smearing of 0.2 eV. Each energy had a search for lower electronic states. rev-vdW-DF2's also tested for a magnet, and the other methods have spin only where it found one. Free molecules and solids were relaxed in rev-vdW-DF2 too, in cells and meshes of their own, and each method has one cutoff for them and the slab. Atoms count as bonded within 1.22 times the sum of their covalent radii plus 0.1 Å, and hollows of different stacking aren't told apart. Wavenumbers are with the slab held still, so by the reduced mass the stretch of a bond to one of its atoms is too low, by up to about half where that atom is much the lighter.", "search": "The learned potential PET-MAD relaxed 112 starts, which were made by docking it at random sites. It then tried 96 changes to the lowest. Another learned potential relaxed 144 more starts. DFT relaxed 5 of the proposed structures.", "known_errors": ["Against 9 binding energies of H, O and small molecules on Ru, Rh and Ir, derived from measurements, the mean absolute error was 0.33 eV (29% of the mean size) in rev-vdW-DF2, 0.49 (43%) in r²SCAN+rVV10, 0.33 (29%) in optB88-vdW and 0.29 (25%) in RPBE. In rev-vdW-DF2, all of them were too strong. RPBE's error is mostly that of NH₃ and two alkanes, which it binds too weakly or not at all. In rev-vdW-DF2, 7 differences between them of over 0.2 eV (0.61 on average) were 25% off, and 100% had the right sign. So rev-vdW-DF2 missed our pass mark (0.2 eV and 25%, with differences under 50% off and 85% right in sign). Trends between faces are barely tested. No measured case had a halogen, a precursor or a large ligand, or was on Mo or a compound.", "In all 26 whole reactions that were checked against tabulated enthalpies (of metal halides, carbonyls and RuO₄), all four methods put the way from the gaseous precursor to the film too far uphill, by a mean 1.6 to 1.9 eV a molecule (47% to 57% of the mean size). Their spread doesn't show this error, and how it's shared among the steps is unknown.", "A random 75 early fragments were searched again, about three times as hard and from another seed. In rev-vdW-DF2 that found a state over 0.1 eV lower (3% of a mean formation energy) in 6 of them, by at most 0.8 eV. The larger ones among them had had about 50 to 65 starts on PET-MAD, where later ones have 112."], "first_starts_that_became_something_else_on_PET-MAD": {"TaC(CO)2* + O*": 2, "Ta(CO)2* + CO*": 1, "Ta(OCCO)(CO)*": 1}, "formation_energy_eV": {"reaction": "Ta(solid) + 3 CH4(g) + 3 H2O(g) → Ta(CO)3* + 9 H2(g)", "rev-vdW-DF2": 4.11, "r²SCAN+rVV10": 4.83, "optB88-vdW": 3.86, "RPBE": 4.93, "range": "1.07 eV, 24% of their mean size (0.97 eV without RPBE)", "signs": "agree"}, "in_rev-vdW-DF2": {"bonded": "Ta to 5 Si and 2 Ta", "bonds_to_the_slab_Å": {"Ta1–Si(s)": [2.62, 2.65, 2.75, 2.78, 2.99], "Ta1–Ta(s)": [3.17, 3.37]}, "own_bonds_Å": {"Ta1–C2": 2.11, "C2–O3": 1.15, "Ta1–C4": 2.1, "C4–O5": 1.16, "Ta1–C6": 2.09, "C6–O7": 1.16}, "bader_charge_e": 0.24, "bader_charges_e": {"Ta1": 1.31, "C2": 0.76, "O3": -1.1, "C4": 0.73, "O5": -1.1, "C6": 0.73, "O7": -1.1}, "work_function_eV": {"clean": 4.94, "with_it": 5.13}, "d_band_centre_of_the_bonded_atoms_when_clean_eV": 0.62, "largest_move_of_a_slab_atom_Å": 0.29, "wavenumbers_cm-1": "37 43 50 72 75 79 85 115 129 362 379 388 401 413 417 439 457 470 1929 1946 1978", "poses_and_their_eV_above_it_on_the_structures_mesh": [["Ta to 5 Si and 2 Ta", 0.0], ["Ta to 4 Si and 2 Ta; C to 1 Ta; O to 1 Ta", 0.19], ["Ta to 3 Si and 2 Ta", 0.19], ["Ta to 4 Si and 2 Ta; C to 1 Ta", 0.21]], "structure_Å": "Ta1 0.00 0.00 0.99; C2 -1.46 -0.56 2.40; O3 -2.24 -0.84 3.22; C4 1.27 -1.25 2.11; O5 1.97 -1.92 2.73; C6 0.56 1.52 2.32; O7 0.86 2.33 3.09; Si(s) -0.30 0.02 -1.61; Ta(s) 0.48 2.58 -0.79; Ta(s) -2.72 -0.94 -0.76; Si(s) 1.60 -1.54 -0.67; Si(s) 2.37 0.93 -0.05; Si(s) -0.93 -2.65 -0.03; Si(s) -1.96 1.51 0.07"}, "run_times": ["a search for a fragment's poses with the learned potential PET-MAD (94 atoms): 891 s on 16 vCPUs (Intel Xeon).", "relaxations with a learned potential, and not DFT (94 atoms): 14 s on one shared H100.", "rev-vdW-DF2 relaxation of a slab, 6 runs (87 to 94 atoms): 36 to 916 s each on 16 vCPUs (AMD EPYC, Intel Xeon).", "rev-vdW-DF2 single point on a slab, with a search for lower electronic states, 3 runs (87 to 94 atoms): 24 to 581 s each on 16 vCPUs (AMD EPYC, Intel Xeon).", "r²SCAN+rVV10 single point on a slab, with a search for lower electronic states, 2 runs (87 to 94 atoms): 135 to 741 s each on 16 vCPUs (AMD EPYC, Intel Xeon).", "optB88-vdW single point on a slab, with a search for lower electronic states, 2 runs (87 to 94 atoms): 43 to 105 s each on 16 vCPUs (AMD EPYC, Intel Xeon).", "RPBE single point on a slab, with a search for lower electronic states, 2 runs (87 to 94 atoms): 48 to 90 s each on 16 vCPUs (AMD EPYC, Intel Xeon).", "rev-vdW-DF2 force constants of an adsorbate by finite differences in the DFT code, 2 runs (94 atoms): 437 to 590 s each on 16 vCPUs (AMD EPYC)."]}